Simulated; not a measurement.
{"formula": "K2NaMoF6", "space_group": "Fm-3m", "property": "phonon spectrum", "method": {"name": "harmonic phonons by finite displacements in r²SCAN+U", "program": "Our DFT code for the forces and phonopy 4.13 for the interpolation, with our own scripts for the force constants and sums", "known_error": "In our tests of r²SCAN, 11 of 136 crystals with a measured structure had an imaginary mode, and in 7 crystals whose lowest mode was at 20i to 73i cm⁻¹, VASP's lay within 9 cm⁻¹ of it."}, "notes": ["The force constants are from frozen waves at 8 distinct wavevectors, on a superlattice that is at least 24 Å across.", "The LO–TO splitting is from Born charges and ε∞ found by perturbation theory in our DFT code with PBEsol+U, on the crystal as relaxed in PBEsol+U, with a U of 4.38 eV on Mo, so the longitudinal modes and the highest frequency are less sure than the rest.", "The optical frequencies at Γ are without the shift of the longitudinal modes.", "The zone's boundary is listed only where a wave doubles the cell.", "The dispersion's lines are in the reciprocal axes of the conventional cell, and run from Γ up to the wave that doubles the primitive cell. At ζ = 0 the longitudinal modes have their shift for that direction.", "A negative frequency is an imaginary one.", "The remaining notes are on the crystal's structure and ground state.", "A real form can lie above another if it is made at high pressure or temperature. DFT can also misrank two forms, as r²SCAN puts rutile above anatase, and hcp Co above bcc.", "The gap in r²SCAN+U may be too narrow, but a U on Mo or W can also open a gap in a crystal that is really a metal.", "r²SCAN+U can choose the wrong magnetic order, or give one to a crystal that really has none."], "caution": "Some of these results are doubtful; see the notes after them.", "values": {"has_imaginary_modes": true, "most_imaginary_frequency_cm-1": -76, "most_imaginary_at": "Γ", "highest_frequency_cm-1": 564, "optical_frequencies_at_gamma_cm-1": [-76, -76, -76, 78, 78, 78, 80, 80, 80, 150, 150, 150, 189, 189, 189, 208, 208, 208, 275, 275, 275, 472, 472, 498, 498, 498, 558], "highest_longitudinal_frequency_at_gamma_cm-1": 563, "frequencies_at_zone_boundary_cm-1": {"X": [-74, 66, 66, 66, 66, 69, 86, 86, 89, 89, 110, 129, 129, 134, 159, 165, 165, 190, 193, 193, 200, 285, 285, 300, 472, 501, 501, 511, 516, 550], "L": [-25, 34, 34, 68, 68, 76, 76, 84, 84, 91, 95, 123, 134, 158, 158, 170, 170, 184, 219, 219, 244, 249, 249, 270, 484, 484, 488, 488, 560, 563]}, "dispersion_cm-1": {"(ζ, 0, 0)": {"ζ = 0": [-76, -76, -76, 0, 0, 0, 78, 78, 80, 80, 80, 133, 150, 150, 150, 189, 189, 189, 208, 208, 234, 275, 275, 278, 472, 472, 498, 498, 558, 563], "ζ = 1/2": [-75, -18, -18, 44, 44, 74, 74, 75, 83, 83, 90, 142, 142, 145, 154, 178, 178, 194, 202, 202, 223, 267, 280, 280, 472, 485, 500, 500, 549, 557], "ζ = 1": [-74, 66, 66, 66, 66, 69, 86, 86, 89, 89, 110, 129, 129, 134, 159, 165, 165, 190, 193, 193, 200, 285, 285, 300, 472, 501, 501, 511, 516, 550]}, "(ζ, ζ, 0)": {"ζ = 0": [-76, -76, -76, 0, 0, 0, 78, 78, 80, 80, 80, 133, 150, 150, 150, 189, 189, 189, 208, 208, 234, 275, 275, 278, 472, 472, 498, 498, 558, 563], "ζ = 1/2": [-26, 19, 22, 59, 73, 74, 75, 79, 84, 91, 94, 121, 138, 147, 165, 173, 176, 179, 200, 215, 233, 250, 266, 287, 479, 484, 489, 503, 553, 557], "ζ = 1": [-74, 66, 66, 66, 66, 69, 86, 86, 89, 89, 110, 129, 129, 134, 159, 165, 165, 190, 193, 193, 200, 285, 285, 300, 472, 501, 501, 511, 516, 550]}, "(ζ, ζ, ζ)": {"ζ = 0": [-76, -76, -76, 0, 0, 0, 78, 78, 80, 80, 80, 133, 150, 150, 150, 189, 189, 189, 208, 208, 234, 275, 275, 278, 472, 472, 498, 498, 558, 563], "ζ = 1/4": [-59, -52, -52, 49, 49, 72, 78, 78, 82, 82, 82, 125, 143, 151, 151, 183, 183, 188, 212, 212, 240, 264, 264, 274, 477, 477, 495, 495, 559, 564], "ζ = 1/2": [-25, 34, 34, 68, 68, 76, 76, 84, 84, 91, 95, 123, 134, 158, 158, 170, 170, 184, 219, 219, 244, 249, 249, 270, 484, 484, 488, 488, 560, 563]}}, "density_of_states": {"bin_width_cm-1": 40, "percent_of_modes": [3, 17, 13, 10, 14, 8, 7, 3, 0, 0, 0, 3, 10, 6, 1], "percent_imaginary": 4.7}, "mean_frequency_cm-1": null, "zero_point_energy_meV_per_atom": null, "vibrational_entropy_J_per_K_mol_atoms": null, "isochoric_heat_capacity_J_per_K_mol_atoms": null}, "structure": {"cell": {"a": 8.498}, "sites": [["K", "8c", 0.25, 0.25, 0.25], ["Na", "4a", 0, 0, 0], ["Mo", "4b", 0.5, 0.5, 0.5], ["F", "24e", 0.2585, 0, 0]], "relaxed_in": "r²SCAN+U (U = 2.7 eV on Mo)", "starting_structure": "a measured one from the Crystallography Open Database"}, "ground_state": {"method": "r²SCAN+U", "program": "our DFT code", "energy_above_hull_meV_per_atom": 8, "magnetic_order": "ferromagnetic", "kind_of_order_is_decided_in_this_method": false}, "notes_on_the_results": {"notes": ["There are imaginary modes at 8 of the 8 wavevectors that were calculated. The lowest calculated mode is 76i cm⁻¹ at Γ. It has 100% of its kinetic energy on F. F moves furthest. So the crystal would distort at 0 K, unless zero-point motion prevents it. Heat can make such a structure stable, which harmonic phonons can't show.", "The sums over the modes don't count as values, since they need every mode to be real. With every imaginary mode, which is 4.7% of all, taken as a real one of the same size, the sums over the zone give a mean frequency of 213 cm⁻¹, a zero-point energy of 39.5 meV per atom, and at 298 K an entropy of 33.6 and a heat capacity of 22.1 J/(K·mol of atoms). The lowest gap in the spectrum runs from 300 to 472 cm⁻¹.", "The forces are those of its calculated ferromagnetic order at 0 K.", "The remaining notes are on the crystal's structure and ground state.", "The crystal lies 8 meV per atom above another structure of this formula, one from Alexandria in space group P2_1/c.", "The magnetic order is undecided, since the lowest states are too close to rank with confidence.", "The gap depends on the order: in r²SCAN+U and on the same k-points, another state, with opposed spins and no net moment, has a gap that is 0.11 eV wider."]}, "run_times": {"this_property": ["Our DFT code, r²SCAN+U single point, 5 runs (10 atoms, 4×4×4 k-mesh, spin-polarised): 10 to 23 s each on 4 vCPUs (AMD EPYC), summing to 99 s.", "Our DFT code, r²SCAN+U single point, 33 runs (spin-polarised): from 12 s (20 atoms, 32 k-points) to 33 s (40 atoms, 16 k-points) on 16 vCPUs (AMD EPYC), summing to 14 min.", "Our DFT code, PBEsol+U single point, 2 runs (10 atoms, spin-polarised): 6 s (4×4×4 k-mesh) and 8 s (6×6×6 k-mesh) on 4 vCPUs (AMD EPYC).", "Our DFT code, PBEsol+U relaxation (10 atoms, 4×4×4 k-mesh, spin-polarised, 5 steps): 10 s on 4 vCPUs (AMD EPYC).", "Our DFT code, PBEsol+U single point with band energies, 3 runs (10 atoms, 6×6×6 k-mesh, spin-polarised): from 10 s (bands at 15 k-points) to 13 s (bands at 32 k-points) on 4 vCPUs (AMD EPYC), summing to 34 s.", "Our DFT code, PBEsol+U DFPT permittivity and Born charges with their ground state (10 atoms, 4×4×4 k-mesh, further k-points of its own for the field's response, spin-polarised): 26 s on 4 vCPUs (AMD EPYC).", "phonopy, phonon spectrum and thermal properties from given force constants (10 atoms): 2 s on 4 vCPUs (AMD EPYC).", "phonopy, phonon density of states from given force constants (10 atoms): 3 s on 4 vCPUs (AMD EPYC).", "phonopy, phonon dispersion from given force constants (10 atoms): 2 s on 4 vCPUs (AMD EPYC).", "Together these used 3.9 vCPU-hours."]}}